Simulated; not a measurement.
{"formula": "BaAg2SiSe4", "space_group": "I-42m", "property": "refractive index and optical absorption", "method": {"name": "r²SCAN+rVV10 by independent particles, moved to HSE06's gap, without excitons, local fields, phonons or spin–orbit coupling", "program": "dft", "known_error": "In our tests on 54 crystals with direct gaps over 1.2 eV, it missed the refractive index measured below the gap by 3% on average, while Abbe numbers were about a quarter too high, and absorption near the edge was often only half the measured."}, "notes": ["The onsets share the error of HSE06's gap. In our tests on 80 compounds of Cu or Ag, HSE06 missed the measured gap by 0.35 eV on average, and was usually too narrow.", "Coordinates of k are in the reciprocal axes of the conventional cell.", "The remaining notes are on the crystal's structure and ground state.", "r²SCAN+rVV10 puts Cu's and Ag's filled d levels too high, so such a compound's gap is typically 0.6 to 1.1 eV too narrow, and can close."], "caution": "Some of these results are doubtful; see the notes after them.", "structure": {"cell": {"a": 7.073, "c": 8.221}, "sites": [["Ag", "4d", 0, 0.5, 0.25], ["Ba", "2a", 0, 0, 0], ["Si", "2b", 0, 0, 0.5], ["Se", "8i", 0.1887, 0.1887, 0.3458]], "relaxed_in": "r²SCAN+rVV10", "starting_structure": "a calculated one from the Open Quantum Materials Database"}, "values": {"refractive_index_at_long_wavelengths": 2.55, "electronic_permittivity": 6.51, "refractive_index_at_589_nm": 2.77, "refractive_index_at_589_nm_by_polarisation": {"across c": 2.85, "along c": 2.59}, "birefringence_at_long_wavelengths": 0.205, "birefringence_at_589_nm": 0.255, "abbe_number": null, "onset_of_direct_absorption_at_1_per_μm_eV": 2.52, "onset_above_band_gap_eV": 1.32, "onset_of_direct_absorption_at_10_per_μm_eV": 3.1, "direct_absorption_at_589_nm_per_μm": 0.023, "efficiency_of_an_ideal_solar_cell_0.5_μm_thick_by_direct_absorption_percent": 5.1}, "ground_state": {"method": "r²SCAN+rVV10", "program": "dft", "energy_above_hull_meV_per_atom": 0, "magnetic_order": "none"}, "notes_on_the_results": {"notes": ["Every transition is moved up by 0.51 eV, which makes the least direct gap 1.84 eV, as in HSE06. The band gap in HSE06 is 1.20 eV, and without phonons nothing is absorbed between the two.", "The transition across r²SCAN+rVV10's least direct gap, at the zone-boundary point k = (0, 0, 1), is forbidden or nearly so: its Kane energy 2|p|²/m is under 0.01 eV. The first transition at that point whose mean Kane energy is 1 eV or more lies 1.73 eV higher.", "Direct absorption that is under 1 per μm, but can still matter in a thick piece, begins at the least direct gap of 1.84 eV.", "Some polarisation reaches 1 per μm at 2.40 eV, and at 2.67 eV all of them do, a spread of 0.27 eV. By axis, it is first reached at 2.67 eV across c and 2.40 eV along c.", "Up to 9 eV, the mean ε₂, smoothed, has a peak of 9.2 at 5.9 eV.", "Light of 589 nm lies above the direct gap, so the index there is the real part of a complex one, which we haven't tested and which can change fast with the wavelength. The mean index rises by 0.2211 from 656 to 486 nm, for an Abbe number of 8.0, which doesn't count, since the crystal absorbs at or near those wavelengths.", "Sunlight (AM1.5G) offers 39.9 mA/cm² above the band gap of 1.20 eV, of which a film 500 nm thick on a mirror, with no reflection at its front, absorbs 6.5. With only the radiative loss of a perfect absorber with that gap, a film's efficiency would be 5.1%. That counts only direct absorption. With so indirect a gap a real film also absorbs with a phonon's help, as silicon does, and could be far more efficient."]}, "run_times": {"this_property": ["HSE06 single point with band energies (8 atoms, 5×5×5 k-mesh, bands at 1 k-point): 77 s on 16 vCPUs (AMD EPYC).", "r²SCAN+rVV10 single point with independent-particle optics, 2 runs (8 atoms, 192 k-points): 36 s (1 k-point for the optics, 18 empty bands) and 8.9 min (43 empty bands) on 4 vCPUs (Intel Xeon).", "Together these used 59 vCPU-minutes."]}}